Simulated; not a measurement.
{"formula": "V6CrAl2", "space_group": "P-3m1", "property": "altermagnetism and spin splitting", "method": {"name": "r²SCAN", "program": "dft", "known_error": "Its classing of a given order agreed with a second analysis for all 137 antiferromagnets in our tests, so it is as sure as the calculated order and structure."}, "notes": ["The remaining notes are on the crystal's structure and ground state.", "r²SCAN puts the magnetic metals Cr, Fe and Co too low in energy beside many of their compounds, so one that has been made can seem unstable, most of all where that element is among its competing phases.", "r²SCAN can give a metal moments that are too large, or that the real one lacks, and can choose the wrong order."], "caution": "The crystal's structure or ground state is in some doubt; see the notes after the results.", "values": {"is_altermagnet": false, "largest_spin_moment_within_a_sphere_μB": 1.36}, "structure": {"cell": {"a": 4.262, "c": 7.785}, "sites": [["V", "2c", 0, 0, 0.3138], ["V", "2d", "1/3", "2/3", 0.1027], ["V", "2d", "1/3", "2/3", 0.7793], ["Cr", "1a", 0, 0, 0], ["Al", "2d", "1/3", "2/3", 0.4383]], "relaxed_in": "r²SCAN", "starting_structure": "a calculated one from the Alexandria database"}, "ground_state": {"method": "r²SCAN", "program": "dft", "energy_above_hull_meV_per_atom": 159, "magnetic_order": "antiferromagnetic"}, "notes_on_the_results": {"notes": ["In the calculated order, spins are opposed in all of the Cr–V1 pairs at 2.44 Å and in 2/3 of the Cr–V2 pairs at 2.59 Å. An element's sites are numbered as they come in the structure. The real crystal's pattern can be another.", "It isn't an altermagnet, since a translation takes one spin's atoms to the other's, which makes the two spins' bands the same at every k-point. None of the orders that were searched is one.", "The remaining notes are on the crystal's structure and ground state.", "In its magnetic order, a distortion strains the crystal by up to 2.0% and shifts atoms by up to 0.07 Å, which is averaged out in the structure that is given."]}}